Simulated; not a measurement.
{"formula": "AgCrO2", "space_group": "R-3m", "property": "effective masses", "method": {"name": "r²SCAN+U without spin–orbit coupling or phonons, as the bare bands' conductivity masses, averaged over each edge's carriers at 300 K", "program": "The DFT code and BoltzTraP2 26.3.1"}, "notes": ["A carrier's mass is the harmonic mean over directions.", "The distance to the next band is the least at one k-point, among the states within 0.1 eV of the edge.", "The moments are held in their order, which a real crystal may have lost at 300 K. Another order, even of nearly the same energy, can halve or double a heavy mass.", "These masses can depend strongly on the U, and with the same U two codes differed by a quarter in one of our tests. Real carriers in such a crystal may hop as small polarons, which are left out.", "The remaining notes are on the crystal's structure and ground state.", "In our tests on oxides, the gap in r²SCAN with a U missed measured ones by 0.5 eV on average, and was about as often too wide as too narrow.", "r²SCAN+U can choose the wrong magnetic order, or give one to a crystal that really has none."], "caution": "Some of these results are doubtful; see the notes after them.", "values": {"electron_mass_mₑ": 0.9, "electron_masses_by_direction_mₑ": {"in the ab plane": 1.3, "along c": 0.54}, "electron_density_of_states_mass_mₑ": 1.2, "effective_density_of_conduction_states_at_300_K_per_cm3": 3.3e+19, "distance_to_the_next_conduction_band_of_its_spin_eV": 0.64, "hole_mass_mₑ": 4.2, "hole_masses_by_direction_mₑ": {"in the ab plane": 3.1, "along c": 13}, "hole_density_of_states_mass_mₑ": 14, "effective_density_of_valence_states_at_300_K_per_cm3": 1.4e+21, "distance_to_the_next_valence_band_of_its_spin_eV": 0.0}, "structure": {"cell": {"a": 2.996, "c": 18.547}, "sites": [["Ag", "3a", 0, 0, 0], ["Cr", "3b", 0, 0, 0.5], ["O", "6c", 0, 0, 0.1131]], "relaxed_in": "r²SCAN+U (U = 1 eV on Cr)", "starting_structure": "a calculated one from the Materials Project"}, "ground_state": {"method": "r²SCAN+U", "program": "dft", "energy_above_hull_meV_per_atom": 0, "magnetic_order": "antiferromagnetic"}, "notes_on_the_results": {"notes": ["The magnetic cell is twice as large as the crystal's primitive cell. That folds the bands, so the next band can be the same one, brought from another wavevector.", "The remaining notes are on the crystal's structure and ground state.", "The crystal's relaxation began in space group R3m with 4 atoms in the primitive cell, and ended within 0.03 Å of the higher symmetry of space group R-3m."], "on_the_method": {"known_error": "We have no test on magnets or on bands as narrow as its holes', whose masses depend strongly on the functional and the U, and whose real carriers often hop as small polarons."}}, "run_times": {"this_property": ["r²SCAN+U single point with band energies, 6 runs (8 atoms, 480 k-points, spin-polarised): from 56 s (bands at 1 k-point) to 3.6 min (bands at 305 k-points) on 4 vCPUs (Intel Xeon), summing to 13 min.", "BoltzTraP2, band interpolation and Boltzmann transport (8 atoms, 8 bands, 687 irreducible k-points): 36 s on 4 vCPUs (Intel Xeon).", "Together these used 55 vCPU-minutes."]}}